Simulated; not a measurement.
{"formula": "Mg3HgS4", "space_group": "P-43m", "property": "Seebeck coefficient against doping and temperature", "of": {"carriers": "holes"}, "method": {"name": "Boltzmann equation at a constant relaxation time, on r²SCAN's bands with spin–orbit coupling", "program": "The DFT code and BoltzTraP2 26.3.1", "known_error": "In our only tests with gaps over 1 eV in r²SCAN, on three oxides and TiCoSb, whose gaps reach 2.2 eV, it fell short of all 14 measured coefficients, typically by a third."}, "notes": ["BoltzTraP2 interpolated the bands from 129 k-points that symmetry leaves distinct, and misses further points near the edges by about 2 meV.", "Each mass is that of one parabolic band with as many holes and the same conductivity or Seebeck coefficient.", "While one sign of carrier conducts, the coefficient depends on how the relaxation time changes with energy, and not on its length. The second set of values has scattering in proportion to the density of states, which in doped crystals missed measurements by more, nearly always falling short, and sometimes had the wrong sign.", "Doping only moves the Fermi level in the static crystal's bands, which is crude at 10²¹ per cm³. Phonon drag and polarons are left out, and whether the crystal can be so doped or so heated isn't calculated.", "The remaining notes are on the crystal's structure and ground state.", "The gap in r²SCAN is typically 20 to 30% too narrow, by our tests."], "caution": "Some of these results are doubtful; see the notes after them.", "structure": {"cell": {"a": 5.724}, "sites": [["Mg", "3c", 0, 0.5, 0.5], ["Hg", "1a", 0, 0, 0], ["S", "4e", 0.2587, 0.2587, 0.2587]], "relaxed_in": "r²SCAN", "starting_structure": "a calculated one, made by putting other elements into a structure from the Materials Project or the Crystallography Open Database and relaxing it with the learned potential PET-OMat"}, "values": {"net_doping_per_cm3": [1e+18, 1e+19, 1e+20, 1e+21], "seebeck_coefficient_microvolt_per_K": {"300 K": [689, 492, 298, 132], "600 K": [789, 591, 394, 204], "900 K": [831, 632, 434, 239]}, "seebeck_coefficient_with_scattering_by_density_of_states_microvolt_per_K": {"300 K": [610, 413, 225, 79], "600 K": [718, 520, 324, 144], "900 K": [779, 580, 383, 195]}, "conductivity_over_relaxation_time_1e18_per_ohm_m_s": {"300 K": [0.017, 0.17, 1.7, 18], "600 K": [0.017, 0.17, 1.6, 16], "900 K": [0.015, 0.15, 1.5, 14]}, "fermi_level_below_the_valence_band_top_eV": {"300 K": [-0.13, -0.07, -0.01, 0.08], "600 K": [-0.33, -0.21, -0.09, 0.04], "900 K": [-0.56, -0.38, -0.2, -0.01]}, "conductivity_mass_in_electron_masses": {"300 K": [1.6, 1.6, 1.6, 1.6], "600 K": [1.7, 1.7, 1.7, 1.8], "900 K": [1.9, 1.9, 1.9, 2.0]}, "seebeck_mass_in_electron_masses": {"300 K": [4.6, 4.6, 4.7, 5.1], "600 K": [4.9, 4.9, 4.9, 5.0], "900 K": [4.5, 4.5, 4.5, 4.4]}, "highest_power_factor_over_relaxation_time_1e10_W_per_m_K2_s": {"300 K": 30, "600 K": 67, "900 K": 81}, "doping_at_that_power_factor_per_cm3": {"300 K": 1e+21, "600 K": 1e+21, "900 K": 1e+21}, "seebeck_coefficient_at_that_power_factor_microvolt_per_K": {"300 K": 132, "600 K": 204, "900 K": 239}, "gap_of_these_bands_eV": 2.38}, "ground_state": {"method": "r²SCAN", "program": "dft", "energy_above_hull_meV_per_atom": 34, "magnetic_order": "none"}, "notes_on_the_results": {"notes": ["The bands have a gap of 2.38 eV, against a gap of 2.40 eV without spin–orbit coupling.", "Within 0.3 eV of their top, the valence bands have maxima at Γ (one valley, shared by 2 bands), at Γ (one valley, 0.07 eV lower), at R (one valley, shared by 2 bands, 0.12 eV lower) and at R (one valley, 0.21 eV lower). Valleys with a barrier of under 15 meV between them count as one.", "The highest power factor is sought among the dopings of 10¹⁷ to 10²¹ per cm³ that give the coefficient the carriers' own sign, and leave the Fermi level within 0.5 eV of the gap. At 300, 600 and 900 K it is still rising at one of those limits."]}, "run_times": {"this_property": ["r²SCAN+SOC single point with band energies (8 atoms, 54 k-points, bands at 19 k-points): 24 s on 4 vCPUs (Intel Xeon).", "r²SCAN+SOC single point with band energies, 2 runs (8 atoms, 54 k-points): 22 s (bands at 79 k-points) and 25 s (bands at 59 k-points) on 16 vCPUs (Intel Xeon).", "BoltzTraP2, band interpolation and Boltzmann transport (8 atoms, 18 bands, 129 irreducible k-points): 8 s on 4 vCPUs (AMD EPYC).", "BoltzTraP2, band interpolation and search for valleys (8 atoms, 18 bands, 129 irreducible k-points): 3 s on 4 vCPUs (AMD EPYC).", "Together these used 15 vCPU-minutes."]}}